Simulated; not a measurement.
{"formula": "GaN", "space_group": "P6_3mc", "property": "the electronic and static permittivities, Born charges and optical vibrations at Γ", "method": {"name": "the dielectric response, starting from the crystal as relaxed in LDA", "program": "our DFT code", "run_in": "LDA", "as_run": ["Our DFT code calculated the response to a field and the vibrations at Γ by perturbation theory in LDA, for the relaxed crystal. The k-mesh may be coarse for the vibrations. It wasn't refined further, since a small error in their forces would change the static permittivity by under 4%."], "by_quantity": ["birefringence: LDA, of the electrons alone, at long wavelengths; in size", "refractive index: LDA, of the electrons alone, at long wavelengths"], "in_general": "Perturbation theory gives the electronic permittivity and, except in most magnets, the Born charges. Where it can't take the ground state's functional, another stands in. Harmonic vibrations give the ions' part. Against measurements, r²SCAN's electronic permittivity was typically 5% off (HSE06's 2%), at worst 31% high or 66% low, and the top frequency 3%. Across 120 crystals, r²SCAN's static permittivity was typically 4% off below 20, and 21% above. Our DFT code gives the electrons' response and force constants. A repeat uses VASP. Our own scripts take slopes where runs give only forces or Berry phases, impose symmetry and sum rules, find the modes, and apply Gonze and Lee's formulas."}, "notes": ["Our DFT code calculated the response to a field and the vibrations at Γ by perturbation theory in LDA, for the relaxed crystal. The k-mesh may be coarse for the vibrations. It wasn't refined further, since a small error in their forces would change the static permittivity by under 4%."], "values": {"electronic_permittivity": 5.69, "static_permittivity": 10.0, "refractive_index": 2.384, "birefringence": 0.036, "lowest_optical_vibration_at_Γ_in_cm⁻¹": 140, "highest_vibration_at_Γ_without_the_longitudinal_shift_in_cm⁻¹": 699, "highest_vibration_at_Γ_with_the_longitudinal_shift_in_cm⁻¹": 736}, "structure": {"cell": {"a": 3.152, "c": 5.138}, "sites": [["Ga", "2b", "1/3", "2/3", 0], ["N", "2b", "1/3", "2/3", 0.3764]], "relaxed_in": "LDA", "starting_structure": "a calculated one from the Materials Project"}, "notes_on_the_results": {"notes": ["Electronic permittivity ε∞, with the ions held: 5.63 in the plane of a and b and 5.80 along c, with a mean of 5.69. Well below the gap and above the vibrations, the mean gives a refractive index of 2.384, and the birefringence is 0.036, with the higher index for a field along c.", "Born charges in e, as means over directions: Ga +2.63, N −2.63. For a shift and a field along c they are +2.72 and −2.72.", "Static permittivity, with the ions free and the cell held: 9.69 in the plane of a and b and 10.7 along c, with a mean of 10.0. Of the 4.33 that the ions add to the mean, 2.71 comes from the vibration at 561 cm⁻¹ (kinetic energy 83% N and 17% Ga) and 1.63 from that at 539 cm⁻¹ (83% N and 17% Ga). The polar vibrations' mean frequency, weighted by what each adds and taken over inverse squares, is 552 cm⁻¹.", "Optical vibrations at Γ, without the longitudinal shift, in cm⁻¹: 140 (×2), 336, 539*, 561* (×2), 570 (×2), 699. Those marked * are infrared-active. The lowest one's kinetic energy is 88% Ga and 12% N, and the highest one's 100% N. With the field that a long polar wave brings, the highest frequency in any direction is 736 cm⁻¹, and that vibration's kinetic energy is 83% N and 17% Ga."]}, "run_times": {"this_calculation": ["Our DFT code, LDA DFPT Γ-point phonons, permittivity and Born charges with their ground state (4 atoms, 486 k-points, 600-point k-mesh for the field's response in a reduced basis): 53 s on 4 vCPUs (Intel Xeon)."]}}